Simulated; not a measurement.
{"formula": "K2CeCu2S4", "space_group": "C2/m", "property": "relaxed structure and formation energy", "method": {"name": "r²SCAN", "program": "dft", "known_error": "On compounds other than oxides and halides in our tests, it missed measured formation enthalpies by 0.06 eV per atom and volumes by 1.6% on average. Its competing phases and elements may have used any of our builds. Put on one zero, their energies agreed within 0.13 meV per atom in nine of ten, but about one magnetic run in fifty ended in another state."}, "notes": ["A learned potential took the relaxation's first steps, and DFT finished it. No distortion of lower symmetry was looked for, except any that an order of spins or orbitals brings, so the crystal may be unstable against one.", "The hull is built from a list of measured and predicted phases of these elements, in the same method. Most of those were relaxed by a learned potential and then loosely by DFT, which in a few left the potential's cell as it was.", "In our tests the cohesive energies of 22 transition metals missed by 0.4 eV per atom on average, and a compound carries its elements' errors in proportion.", "A label such as S1 counts that element's sites, in the structure's order.", "The formation energy is relative to bcc K, fcc Ce, fcc Cu and orthorhombic S₈.", "Our list of phases has no other structure of this formula, so none was compared.", "The relaxed crystal is itself among the listed phases, one from the Materials Project.", "r²SCAN leaves the 4f electron of trivalent Ce at the Fermi level, which can make an insulator a metal. A partly filled 4f shell has several states in r²SCAN, and a calculation can end in one that is up to 0.1 eV per atom above the lowest.", "r²SCAN puts Cu's and Ag's filled d levels too high, so such a compound's gap is typically 0.6 to 1.1 eV too narrow, and can close."], "caution": "Some of these results are doubtful; see the notes after them.", "structure": {"cell": {"a": 14.415, "b": 3.968, "c": 7.553, "beta": 110.12}, "sites": [["K", "4i", 0.1363, 0, 0.563], ["Ce", "2a", 0, 0, 0], ["Cu", "4i", 0.3202, 0, 0.0141], ["S", "4i", 0.2014, 0, 0.1705], ["S", "4i", 0.4778, 0, 0.2353]], "relaxed_in": "r²SCAN", "before_relaxation": {"source": "a calculated one from the Materials Project", "space_group": "C2/m", "cell": {"a": 14.465, "b": 3.995, "c": 7.554, "beta": 109.94}, "sites": [["K", "4i", 0.1367, 0, 0.5626], ["Ce", "2a", 0, 0, 0], ["Cu", "4i", 0.3207, 0, 0.0142], ["S", "4i", 0.2008, 0, 0.1721], ["S", "4i", 0.4787, 0, 0.2353]]}}, "values": {"formation_energy_eV_per_atom": -1.382, "energy_above_hull_meV_per_atom": 0, "cohesive_energy_eV_per_atom": 4.19, "band_gap_eV": 0.34, "gap_is_direct": false, "least_direct_gap_eV": 0.42, "density_g_per_cm3": 3.88, "volume_Å3_per_atom": 22.53, "magnetic_order": "none", "dimensions_of_bonding": 3, "is_polar": false, "nearest_neighbours_Å": {"Cu–S": 2.31, "Ce–S": 2.74, "K–S": 3.2}, "neighbours": {"K": "7 S at 3.20 to 3.40 Å", "Ce": "6 S (2 at 2.74 and 4 at 2.75 Å) and 4 Cu at 3.29 Å [CeS₆ octahedron]", "Cu": "4 S (1 at 2.31, 2 at 2.38 and 1 at 2.39 Å), 2 Cu at 2.79 Å and 2 Ce at 3.29 Å [CuS₄ tetrahedron]", "S1": "3 Cu (2 at 2.38 and 1 at 2.39 Å), 1 Ce at 2.74 Å and 3 K (2 at 3.20 and 1 at 3.40 Å)", "S2": "1 Cu at 2.31 Å, 2 Ce at 2.75 Å and 4 K (2 at 3.27 and 2 at 3.37 Å)"}, "shortest_distances_of_other_pairs_Å": {"K–Cu": 3.53, "K–K": 3.71, "Ce–Ce": 3.97}, "lowest_mixture_of_other_formulas": [{"formula": "K3Ce2Cu3S7", "space_group": "Cmcm", "share_of_atoms": 0.667, "formation_energy_eV_per_atom": -1.473, "structure_is_by_analogy": true}, {"formula": "K3Cu4S4", "space_group": "Pbam", "share_of_atoms": 0.244, "formation_energy_eV_per_atom": -0.815, "structure_is_from": "the Materials Project"}, {"formula": "KCeS2", "space_group": "R-3m", "share_of_atoms": 0.089, "formation_energy_eV_per_atom": -2.158, "structure_is_from": "the Materials Project"}], "energy_above_that_mixture_meV_per_atom": -9}, "notes_on_the_results": {"notes": ["With a gap as narrow as this crystal's, r²SCAN can put the wrong valley lowest, as it does in Ge.", "Through its 6 S, Ce shares edges with 2 Ce and 4 Cu, and corners with 2 Cu. Through its 4 S, Cu shares edges with 2 Ce and 2 Cu, and corners with 1 Ce and 2 Cu (Cu–S–Cu 113°). That count leaves out K.", "No lower state came from starting with parallel or opposed spins.", "The band gap is indirect, from Γ to the zone-boundary point k = (0.5, 0.5, 0). The least direct gap lies at Γ. Here k is in the reciprocal axes of the conventional cell.", "Its Ce comes out tetravalent, with no moment, which is doubtful in a compound without N, O, F or Cl: in our tests Ce was trivalent in all 30 such compounds that had a gap and a measured structure, though most of their formulas ask for that. So the real crystal, if it exists, may have moments on Ce, and then a narrower gap or none, whatever the method's usual error."]}, "run_times": {"relaxation_and_ground_state": ["r²SCAN single point, 11 runs: from 8 s (9 atoms, 60 k-points, light settings) to 38 s (9 atoms, 60 k-points, spin-polarised, light settings) on 4 vCPUs (Intel Xeon), summing to 2.8 min.", "r²SCAN single point, 4 runs (18 atoms, spin-polarised, light settings): from 10 s (32 k-points) to 11 s (40 k-points) on 16 vCPUs (AMD EPYC), summing to 41 s.", "r²SCAN relaxation (9 atoms, 96 k-points, 4 steps): 10 s on 16 vCPUs (AMD EPYC).", "r²SCAN single point with band energies (9 atoms, 108 k-points, bands at 174 k-points): 6 s on 16 vCPUs (AMD EPYC).", "r²SCAN single point with band energies (9 atoms, 108 k-points, bands at 23 k-points): 43 s on 4 vCPUs (Intel Xeon).", "Together these used 29 vCPU-minutes."]}}